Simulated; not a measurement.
{"formula": "LaPtAu", "space_group": "Imm2", "property": "Bader charges", "method": {"name": "r²SCAN, with Bader's analysis of the density", "program": "our DFT code", "known_error": "In our tests on over 100 crystals, our DFT code's and VASP's mean charges of an element differed by 0.01 e in the median, and by about 0.3 e at most, in perchlorates, where our DFT code's match a calculation with all the electrons."}, "notes": ["A Bader charge is not an oxidation state: in a salt it's usually smaller, and in an alloy it also counts how the atoms share the space.", "Our own script averages the atoms' charges, and gives any maximum of the density on a bond between two like atoms of a non-metal or metalloid to those atoms.", "Electrons between the atoms, as in an electride, count as an atom's unless the density has a maximum there.", "The values leave out spin–orbit coupling."], "caution": "The crystal's structure or ground state is in some doubt; see the notes after the results.", "values": {"mean_charges_e": {"La": 1.67, "Pt": -0.97, "Au": -0.7}, "mean_basin_volumes_Å3": {"La": 20.9, "Pt": 24.7, "Au": 24.5}}, "structure": {"cell": {"a": 4.245, "b": 7.481, "c": 8.832}, "sites": [["La", "2a", 0, 0, 0], ["La", "2b", 0, 0.5, 0.0689], ["Pt", "4d", 0, 0.2257, 0.4089], ["Au", "4d", 0, 0.2924, 0.7125]], "relaxed_in": "r²SCAN", "starting_structure": "a calculated one from the Alexandria database"}, "ground_state": {"method": "r²SCAN", "program": "our DFT code", "energy_above_hull_meV_per_atom": 47, "magnetic_order": "none"}, "notes_on_the_results": {"notes": ["The remaining notes are on the crystal's structure and ground state.", "The crystal lies 47 meV per atom above another structure of this formula, one from our own calculations in space group Pnma."]}, "run_times": {"this_property": ["Our DFT code, r²SCAN single point with Bader charges (6 atoms, 720 k-points): 49 s on 4 vCPUs (Intel Xeon)."]}}